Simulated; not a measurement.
{"defect": "interstitial H", "place": "4.6 Å into the amorphous Si₃N₄ from interface 2, GaN(1-100) under Si₃N₄", "stack": "Si₃N₄ on GaN(1-100)", "series": ["interstitial H in a stack of Si₃N₄ on GaN(1-100), by its depth at interface 2, GaN(1-100) under Si₃N₄"], "model": "The clean cell has 298 atoms and is 12.7 × 10.4 Å in the plane. It repeats 13 Å of GaN and 11 Å of amorphous Si₃N₄, with no vacuum. In the plane the GaN has r²SCAN's lattice constant (a = 3.184 Å). The film is one small, fully bonded network of about 2.8 g/cm³, which stands in for the glass. 10% of its atoms are H, which its band edges and permittivity leave out. Each face has seven Ga–N and seven N–Si bonds to the film. In r²SCAN the highest filled level, which lies mostly on N in the film, is 0.8 eV over the channel's valence edge. One H bridges Ga and Si. The cell is one of 48 networks that were annealed by switching bonds under a model of springs, with 18 H atoms on chosen sorts of site. The learned potential PET-MAD relaxed the lowest, and r²SCAN chose among eight for a low energy, a clean gap, a small field in the channel and a usual density. The cell was aged until 47 anneals and pushes with PET-MAD proposed nothing that r²SCAN put 0.01 eV lower. r²SCAN then relaxed its atoms and its period. A real interface has many local structures, and this is only one.", "method": "Plane-wave PAW DFT in our DFT code, with waves that fade out about a cutoff of 510 eV and end at 561, the one k-point (¼, ¼, ¼) and 0.01 eV of Gaussian smearing. The meta-GGA r²SCAN and the screened hybrid HSE06 each relaxed all the atoms, at a fixed lattice. The learned potential PET-MAD, which knows no charge, relaxed 70 starts near this site and proposed 25 forms. Rough neutral single points, and then the relaxed states' orbitals, suggested which charges could be stable with the Fermi level between about 0.7 and 4.8 eV on HSE06's scale below. No charge past ±4 was tried, nor past ±2 in a cell that differs from the clean one only by an O atom or an added H. r²SCAN relaxed the likeliest forms, and some that were built by rule, with the charge +1, 0 or −1. In each charge that it held, it also relaxed any new form among the lowest two that another learned potential found from those forms and 32 or more distortions. That search had two rounds, whose starts and forms are counted together, repeats included. The second had more and other distortions, and handed up to twice as many forms to r²SCAN. HSE06 relaxed the lowest of them and further starts, with the charge +1, 0 or −1. Each charge's lowest state was then solved again, in every functional, with a free spin and a search for lower electronic states. A charge counts only if it stays at the defect. Its periodic images are removed by this study's own solution of Komsa and Pasquarello's model, with a Gaussian charge and a fitted dipole between layers of calculated permittivity, lined up at the far atoms. As a check, HSE06 relaxed each state again in a cell of twice the area, without that search. A layer's band edges are calculated apart, in the same functional on a k-mesh, and lined up by the potential at its inner atoms. They are the bulk material's, and lack a thin layer's confinement, though a monolayer's are those of the lone sheet. A crystal's have r²SCAN's shift from spin–orbit coupling, which nothing else has, and a glass's lie in the tails of its bands. No energy has vibrations or temperature.", "known_errors": "Against 10 measured levels of dangling bonds at Si and SiC under SiO₂, HSE06 was 0.58 eV off on average (28% of the gap). That failed our check, as it did no better between like cases than predicting no change. On Si its +1/0 levels were on average 0.31 eV too low (28%), and its 0/−1 levels 0.13 eV too high (12%). On SiC those of a C adatom over a second-layer C, which may not be the measured centre, were 2.01 eV too high (62%). On the hollow site, which was tried afterwards, its +1/0 level was 0.43 eV too low (13%), and its 0/−1 level 0.92 eV too high (28%). Against 46 measured levels of main-group defects in bulk crystals, placed in the middle of such stacks' channels, HSE06 gave a value for 43, and was 0.13 eV off on average (7% of the gap). That missed our marks, but beat predicting no change between like cases. Against 24 measured levels of transition metals placed likewise, HSE06 was 0.18 eV off on average (13% of the gap). That passed our check. Against 9 measured levels in insulators, which are less surely assigned, HSE06 gave a value for 7, and was 0.54 eV off on average (8% of the insulator's calculated gap), mostly too low. That missed our marks, but beat predicting no change between like cases. Against 36 measured valence offsets at insulators, HSE06 was 0.73 eV off on average (36% of their size), mostly too low. That missed our marks, but beat predicting no change between like cases. HSE06's isotropic hyperfine couplings were a median of 22% from 9 measured ones. That missed our marks, but beat predicting no change between like cases. At the nitride's K centre (a dangling bond on Si with three N behind it), HSE06 had the neutral's spin on that Si, as measured, at 6 of 6 sites, and the measured negative U at 2 of 6 sites (with no value at 1). The mean of its two levels was 1.22 eV too low (27% of the gap). This is no independent check. A 4×4 k-mesh moved r²SCAN's formation energies of seven defects by up to 0.03 eV (about 1%) in a stack on Si that is 12 Å wide, and a Si vacancy's by 0.18 eV (about 5%) in one of 11 Å. The search for forms had one round unless the method says two, and it can miss a lower one, above all in a glass. After one round, a harder search put some charge over 0.1 eV lower in r²SCAN in 18 of 70 random defects, by 0.55 eV on average (19% of those formation energies) and up to 1.3. After two, a third round did so in 8 of 50 others, by 0.47 eV on average (23% of those formation energies) and up to 1.0. A state with fewer than two unpaired electrons had our DFT code's light search for lower electronic states, and its standard one lowered none of 180 such states. In 139 defects, VASP's r²SCAN levels on the same structures differed by 0.02 eV on average (0.8% of the first layer's HSE06 gap).", "notes": ["The defect may have further levels in its own layer's wider gap, since a charge whose orbital lies in the bands of GaN can't be kept on it here.", "In HSE06 the valence band of amorphous Si₃N₄ reaches into the gap of GaN, to 0.93 eV, so a level or a Fermi level under that lies in that band.", "At a level outside the gap of GaN, one of the two charges would in time give its carrier to those bands. It stays at the defect here, since this thin cell's gap is wider or its own atoms hold it."], "conventions": "Edges, levels and orbitals count from each functional's own valence edge of GaN, where that layer comes nearest to the defect. A formation energy has the Fermi level there, and exchanges atoms with H₂ molecules. Atoms keep their numbers in the clean stack. The near atoms' places count from the defect's centre, with z across the layers. Each is at its periodic image nearest that, so a bond may cross the cell's edge. An IAO charge is an atom's charge in our DFT code's intrinsic atomic orbitals. A distortion includes any shift of whole layers against each other, which so small a cell can exaggerate.", "band_edges_eV": {"HSE06": {"GaN": {"valence": 0.0, "conduction": 3.21}, "amorphous Si₃N₄": {"valence": 0.93, "conduction": 5.37}}, "HISS": {"GaN": {"valence": 0.0, "conduction": 4.06}, "amorphous Si₃N₄": {"valence": 0.87, "conduction": 6.15}}, "TASK": {"GaN": {"valence": 0.0, "conduction": 3.11}, "amorphous Si₃N₄": {"valence": 1.01, "conduction": 5.52}}, "r²SCAN": {"GaN": {"valence": 0.0, "conduction": 2.36}, "amorphous Si₃N₄": {"valence": 0.99, "conduction": 4.54}}, "G₀W₀ from HSE06, in the bulk crystal, on HSE06's scale, with no like correction to the defect's levels": {"known_error": "G₀W₀'s edges aren't shown to be better than the hybrids'. It has no vertex terms or vibrations, its gap of Si is 1.41 eV, or 26% over the 1.12 measured at room temperature, and a start from r²SCAN made seven crystals' gaps 6 to 15% narrower.", "GaN": {"valence": -0.8, "conduction": 3.11}}}, "lowest held charges as the Fermi level rises through the gap of GaN": {"HSE06": ["+1"], "HISS": ["+1"], "TASK": ["+1"], "r²SCAN": ["+1"]}, "charge_transition_levels": [{"charges": "+1/0", "eV": {"HSE06": 6.1, "HISS": 6.67, "TASK": 5.68, "r²SCAN": 5.31}, "against GaN": {"over the conduction edge": ["HSE06", "HISS", "TASK", "r²SCAN"]}, "in_HSE06": {"both_charges_can_be_the_lowest": false, "mass_weighted_distortion_angstrom_root_u": 3.4, "note": "The two charges differ in their bonds, so the distortion and any relaxation energy include that rebonding, which may have a barrier.", "from the edges of GaN, eV": {"over_valence": 6.1, "under_conduction": -2.89}, "from the edges of amorphous Si₃N₄, eV": {"over_valence": 5.17, "under_conduction": -0.73}, "at the fixed atoms of charge 0": {"vertical_level_eV": 1.06, "relaxation_energy_eV": 5.04}, "eV in a cell of twice the area": 6.09}}, {"charges": "+1/−1", "eV": {"HSE06": 3.85, "HISS": 4.3, "TASK": 3.37, "r²SCAN": 3.2}, "against GaN": {"over the conduction edge": ["HSE06", "HISS", "TASK", "r²SCAN"]}, "in_HSE06": {"both_charges_can_be_the_lowest": true, "mass_weighted_distortion_angstrom_root_u": 4.8, "note": "The two charges differ in their bonds, so the distortion and any relaxation energy include that rebonding, which may have a barrier.", "from the edges of GaN, eV": {"over_valence": 3.85, "under_conduction": -0.64}, "from the edges of amorphous Si₃N₄, eV": {"over_valence": 2.92, "under_conduction": 1.52}, "eV in a cell of twice the area": 3.83}}, {"charges": "0/−1", "eV": {"HSE06": 1.6, "HISS": 1.92, "TASK": 1.06, "r²SCAN": 1.09}, "against GaN": {"in the gap": ["HSE06", "HISS", "TASK", "r²SCAN"]}, "in_HSE06": {"both_charges_can_be_the_lowest": false, "mass_weighted_distortion_angstrom_root_u": 5.3, "note": "The two charges differ in their bonds, so the distortion and any relaxation energy include that rebonding, which may have a barrier.", "from the edges of GaN, eV": {"over_valence": 1.6, "under_conduction": 1.61}, "from the edges of amorphous Si₃N₄, eV": {"over_valence": 0.67, "under_conduction": 3.78}, "at the fixed atoms of charge −1": {"vertical_level_eV": 1.02, "relaxation_energy_eV": 0.57}, "eV in a cell of twice the area": 1.58}}], "U = E(q+1) + E(q−1) − 2E(q), in eV, by q": {"0": {"HSE06": -4.5, "HISS": -4.75, "TASK": -4.62, "r²SCAN": -4.22}}, "charge_states": [{"charge": "+1", "formation_energy_eV": {"HSE06": -3.32, "HISS": -3.77, "r²SCAN": -2.67}, "in_HSE06": {"net_spin_moment_mu_B": 0, "atoms": [{"atom": "H299", "bonds_angstrom": {"N189": 1.013}, "iao_charge": 0.31}, {"atom": "N189", "bonds_angstrom": {"H299": 1.013, "Si232": 1.712, "Si195": 1.72}, "bond_angles_degrees": [112.3, 115.9, 120.7], "iao_charge": -1.05, "iao_charge_in_the_clean_stack": -1.02}, {"atom": "H190", "bonds_angstrom": {"N255": 1.036}, "iao_charge": 0.32, "iao_charge_in_the_clean_stack": 0.3}], "new_bonds_angstrom": {"N189–H299": 1.01, "H190–N255": 1.04}, "broken_bonds_angstrom": {"N189–H190": 2.12}, "largest_move_of_a_host_atom_angstrom": {"within 5 Å": 1.46, "beyond": 0.12}, "included_correction_for_periodic_images_eV": 0.09, "near_atoms_angstrom": {"N251": [-0.02, 1.01, -1.55], "Si229": [-1.5, 0.06, -1.14], "H299": [1.73, -0.11, 0.74], "N286": [-1.96, -0.53, 0.51], "N189": [1.87, 0.81, 1.14], "N247": [1.82, -1.51, -0.58], "N181": [-0.91, 1.53, 1.73], "N243": [0.43, -1.57, 1.94], "Si240": [-1.13, -1.85, 1.31], "N289": [-0.96, -1.41, -1.89], "Si214": [0.77, -1.63, -1.98], "H182": [-0.92, 2.32, 1.1], "Si195": [0.69, 1.3, 2.3], "Si231": [1.2, -2.48, 0.67], "Si222": [0.11, 2.71, -1.12], "N261": [-0.42, -3.01, 0.23], "Si232": [2.5, 1.92, 0.01], "H190": [3.36, 0.59, 2.63], "N255": [4.07, 0.29, 3.32]}}, "change of HSE06's formation energy in a cell of twice the area, eV": 0.02, "higher_forms_without_the_electronic_search": {"r²SCAN": [{"eV_higher": 0.23, "net_spin_moment_mu_B": 0, "new_bonds_angstrom": {"N247–H299": 1.06}}, {"eV_higher": 0.68, "net_spin_moment_mu_B": 0, "new_bonds_angstrom": {"N251–H299": 1.05}}]}}, {"charge": "0", "formation_energy_eV": {"HSE06": 2.78, "HISS": 2.91, "r²SCAN": 2.64}, "in_HSE06": {"net_spin_moment_mu_B": 1, "atoms": [{"atom": "H299", "bonds_angstrom": {"Si229": 1.788}, "iao_charge": 0.01}], "new_bonds_angstrom": {"Si229–H299": 1.79}, "largest_move_of_a_host_atom_angstrom": {"within 5 Å": 0.17, "beyond": 0.04}, "hirshfeld_spins": {"H299": 0.35, "N251": 0.17, "N286": 0.13, "Si229": 0.09}, "hyperfine_couplings_MHz": [{"atom": "H299", "isotope": "H-1", "isotropic": 1084.9, "principal_values": [1073.5, 1084.4, 1096.7]}, {"atom": "Si229", "isotope": "Si-29", "isotropic": 58.1, "principal_values": [50.8, 61.5, 62.0]}, {"atom": "N251", "isotope": "N-14", "isotropic": 38.5, "principal_values": [28.4, 28.7, 58.3]}, {"atom": "N286", "isotope": "N-14", "isotropic": 10.9, "principal_values": [3.1, 3.2, 26.3]}], "localised_orbitals": [{"eV": 1.44, "spin": "up", "filling": 1.0, "share_on_the_near_atoms": 0.83, "largest_shares": {"H299": 0.32, "N251": 0.2, "N286": 0.15, "N189": 0.06}}, {"eV": 4.22, "spin": "down", "filling": 0.0, "share_on_the_near_atoms": 0.7, "largest_shares": {"H299": 0.34, "N251": 0.13, "N286": 0.1}}], "included_correction_for_periodic_images_eV": 0.0, "near_atoms_angstrom": {"H299": [0.0, 0.0, 0.0], "Si229": [-1.44, 0.04, -1.07], "N251": [-0.02, 1.06, -1.69], "N286": [-2.07, -0.61, 0.56], "N189": [1.82, 0.82, 1.12], "N181": [-0.93, 1.5, 1.69], "N247": [1.84, -1.52, -0.61], "N289": [-0.94, -1.41, -1.89], "N243": [0.42, -1.58, 1.96], "Si240": [-1.14, -1.88, 1.34], "Si214": [0.79, -1.64, -1.99], "Si195": [0.67, 1.31, 2.29], "H182": [-0.95, 2.32, 1.1], "H190": [2.41, 0.07, 1.42], "Si231": [1.21, -2.44, 0.67], "Si222": [0.13, 2.74, -1.15], "N261": [-0.41, -3.0, 0.24]}}, "change of HSE06's formation energy in a cell of twice the area, eV": 0.0}, {"charge": "−1", "formation_energy_eV": {"HSE06": 4.38, "HISS": 4.83, "r²SCAN": 3.74}, "in_HSE06": {"net_spin_moment_mu_B": 0, "atoms": [{"atom": "H299", "bonds_angstrom": {"Si194": 1.523}, "iao_charge": -0.27}], "new_bonds_angstrom": {"Si194–H299": 1.52}, "largest_move_of_a_host_atom_angstrom": {"within 5 Å": 0.4, "beyond": 0.07}, "included_correction_for_periodic_images_eV": 0.13, "near_atoms_angstrom": {"Si229": [-1.47, 0.05, -1.15], "N251": [-0.01, 1.02, -1.58], "N286": [-1.95, -0.53, 0.51], "N189": [1.81, 0.8, 1.13], "N247": [1.64, -1.54, -0.57], "N181": [-0.93, 1.54, 1.73], "Si240": [-1.17, -1.87, 1.32], "N289": [-0.95, -1.42, -1.93], "N243": [0.38, -1.65, 1.99], "H190": [2.33, -0.03, 1.34], "Si195": [0.68, 1.3, 2.29], "Si214": [0.8, -1.66, -2.03], "H182": [-0.93, 2.33, 1.09], "Si231": [1.13, -2.51, 0.67], "Si222": [0.12, 2.7, -1.12], "N261": [-0.5, -3.04, 0.24], "Si194": [3.24, -1.47, -1.35], "H299": [3.81, -1.43, 0.06]}}, "change of HSE06's formation energy in a cell of twice the area, eV": -0.02, "higher_forms_without_the_electronic_search": {"r²SCAN": [{"eV_higher": 0.53, "net_spin_moment_mu_B": 0, "new_bonds_angstrom": {"Si208–H299": 1.66, "Si229–H299": 1.55}}, {"eV_higher": 0.72, "net_spin_moment_mu_B": 0, "new_bonds_angstrom": {"Si229–H299": 1.42}, "broken_bonds_angstrom": {"Si229–N286": 2.91}}, {"eV_higher": 0.94, "net_spin_moment_mu_B": 0, "new_bonds_angstrom": {"Si217–N254": 2.12, "Si232–H299": 1.5}}, {"eV_higher": 1.7, "net_spin_moment_mu_B": 0, "new_bonds_angstrom": {"Si214–H299": 1.57, "Si229–H299": 1.83}}, {"eV_higher": 1.8, "net_spin_moment_mu_B": 0, "new_bonds_angstrom": {"Si203–H299": 1.53, "Si214–H299": 1.51}}]}}], "agreement_of_the_functionals": {"formation_energies_of_one_sign": "3 of 3"}, "run_times": ["r²SCAN relaxation in our DFT code (298 atoms): 88 s on 16 vCPUs (AMD EPYC).", "search of the defect's forms with the learned potential PET-MAD, 2 runs (299 atoms): 356 to 520 s each on 16 vCPUs (AMD EPYC).", "r²SCAN single point with a search for lower states in our DFT code (298 atoms): 146 s on 16 vCPUs (AMD EPYC).", "r²SCAN rough single points on the proposed forms in our DFT code, 6 runs (299 atoms): 100 to 343 s each on 16 vCPUs (AMD EPYC, AMD EPYC 9755, Intel Xeon).", "r²SCAN relaxation in our DFT code, 26 runs (298 to 299 atoms): 11 to 34 s each on one H100.", "relaxations with a learned potential, and not DFT, 6 runs (299 atoms): 5 to 18 s each on one shared H100.", "r²SCAN single point with a search for lower states in our DFT code, 4 runs (299 atoms): 12 to 15 s each on one H100.", "HSE06 relaxation in our DFT code (298 atoms): 22 s on one H200.", "HSE06 single point with a search for lower states in our DFT code (298 atoms): 43 s on one H200.", "HSE06 relaxation in our DFT code, 8 runs (299 to 597 atoms): 18 to 80 s each on one H100.", "HSE06 single point with a search for lower states in our DFT code, 5 runs (299 atoms): 41 to 68 s each on one H100.", "HISS single point with a search for lower states in our DFT code, 3 runs (299 atoms): 55 to 58 s each on one H100.", "HISS single point with a search for lower states in our DFT code (298 atoms): 59 s on one H200.", "TASK single point with a search for lower states in our DFT code, 3 runs (299 atoms): 13 to 16 s each on one H100.", "TASK single point with a search for lower states in our DFT code (298 atoms): 153 s on 16 vCPUs (AMD EPYC).", "HSE06 relaxation in our DFT code (596 atoms): 509 s on 60 vCPUs (AMD EPYC)."]}